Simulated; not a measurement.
{"formula": "NaGe3P3", "space_group": "Pmc2_1", "property": "surface energy and band edges", "of": {"face": "(0 2 1)", "terminations": ["GeP (out of GeP3), with GeP at 0.65 Å beneath it as cut", "2 P (out of GeP3), with P at 0.20 Å beneath it as cut"]}, "method": {"name": "r²SCAN on a slab", "program": "dft"}, "notes": ["The cut shares one plane's atoms unevenly between the two sides, and a face that ends in a whole plane can have very different values.", "The cut breaks 11.0 Na–P (2.98 to 3.14 Å) and 1.2 Ge–P (2.36 Å) bonds per nm², besides 1.2 Na–Ge (3.04 Å) contacts, for the two new faces together.", "The slab's two sides differ, so its energy and stress are their means, and any pair of numbers is in the order of the terminations.", "The slab is bare and stoichiometric. A learned potential (PET-OMat) chose its cut.", "The remaining notes are on the crystal's structure and ground state.", "The gap in r²SCAN is typically 20 to 30% too narrow, by our tests."], "caution": "Some of these results are doubtful; see the notes after them.", "structure": {"cell": {"a": 3.63, "b": 8.412, "c": 10.444}, "sites": [["Na", "2a", 0, 0.1345, 0], ["Ge", "2a", 0, 0.2053, 0.2854], ["Ge", "2a", 0, 0.502, 0.8508], ["Ge", "2b", 0.5, 0.317, 0.5853], ["P", "2a", 0, 0.2725, 0.7209], ["P", "2b", 0.5, 0.129, 0.4226], ["P", "2b", 0.5, 0.434, 0.9875]], "relaxed_in": "r²SCAN", "starting_structure": "a measured one from the Crystallography Open Database", "slab": {"atoms": 70, "thickness_A": 19.5, "surface_cell": {"a": 3.63, "b": 22.52, "gamma": 90.0}}}, "values": {"mean_surface_energy_J_per_m2": null, "ionisation_energy_eV": null, "electron_affinity_eV": null}, "ground_state": {"method": "r²SCAN", "program": "dft", "energy_above_hull_meV_per_atom": 0, "magnetic_order": "none"}, "notes_on_the_results": {"notes": ["As cut, the slab has an electric field inside, from a polar cut or from charge that passes between its sides, and it wasn't relaxed. Another termination of this face needn't have one. Such a field tilts a slab's levels, and makes its energy depend on its thickness. So its figures are unreliable, and none is given as a value."], "on_the_method": {"known_error": "None applies, since it gives no value."}}, "run_times": {"this_property": ["The learned potential PET-OMat, first guess at the structure, which DFT may not use (14 atoms): 11 s on 4 vCPUs (Intel Xeon).", "The learned potential PET-OMat, screening and relaxations of candidate slabs, 4 runs (at most 128 atoms): from 2.0 min (1 face) to 5.7 min (12 faces) on 16 vCPUs, summing to 12 min.", "r²SCAN relaxation in a fixed cell (28 atoms, 10 k-points, cell with vacuum, 7 steps): 2.0 min on 4 vCPUs (Intel Xeon Platinum 8175M).", "r²SCAN relaxation in a fixed cell, 6 runs (cell with vacuum): from 44 s (42 atoms, 10 k-points, 6 steps) to 3.7 min (84 atoms, 9 k-points, 9 steps) on 16 vCPUs (Intel Xeon), summing to 11 min.", "r²SCAN single point, 8 runs: from 15 s (14 atoms, 42 k-points) to 68 s (28 atoms, 12 k-points, cell with vacuum) on 4 vCPUs, summing to 4.7 min.", "r²SCAN single point, 17 runs: from 20 s (42 atoms, 12 k-points, cell with vacuum) to 5.3 min (84 atoms, 40 k-points, cell with vacuum) on 16 vCPUs (Intel Xeon), summing to 29 min.", "r²SCAN single point with band energies, 2 runs (12 k-points, cell with vacuum): 71 s (42 atoms, bands at 21 k-points) and 4.9 min (84 atoms, bands at 12 k-points) on 16 vCPUs (Intel Xeon).", "r²SCAN single point with band energies, 2 runs (14 atoms, bands at 1 k-point): 11 s (30 k-points) and 15 s (48 k-points) on 4 vCPUs (Intel Xeon).", "HSE06 single point with band energies (14 atoms, 48 k-points, bands at 2 k-points): 24 s on 16 vCPUs (AMD EPYC).", "HSE06 single point, 3 runs (cell with vacuum): from 84 s (28 atoms, 8 k-points) to 4.3 min (56 atoms, 4 k-points) on 16 vCPUs (Intel Xeon), summing to 9.4 min.", "Together these used 18 vCPU-hours.", "These runs were for 6 cuts of its faces together."]}}